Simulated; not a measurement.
{"formula": "Mg30NiFeO32", "space_group": "P4/mmm", "property": "refractive index and optical absorption", "method": {"name": "r²SCAN+U by independent particles, moved to HSE06's gap, without excitons, local fields, phonons or spin–orbit coupling", "program": "dft", "known_error": "We have no test on magnets, and in our tests on 54 other crystals with direct gaps over 1.2 eV, it missed the refractive index measured below the gap by 3% on average."}, "notes": ["In a magnet one shift for all transitions is crude, and those within an ion's own shell, which colour many such crystals, are missing.", "The onsets share the error of HSE06's gap. In our tests on 44 magnetic insulators of 3d metals, HSE06 missed the measured gap, mostly an edge of absorption, by 0.7 eV on average, and was usually too wide.", "The remaining notes are on the crystal's structure and ground state.", "In our tests on oxides, the gap in r²SCAN with a U missed measured ones by 0.5 eV on average, and was about as often too wide as too narrow.", "r²SCAN+U can choose the wrong magnetic order, or give one to a crystal that really has none."], "caution": "Some of these results are doubtful; see the notes after them.", "structure": {"cell": {"a": 8.425, "c": 8.401}, "sites": [["Mg", "1a", 0, 0, 0], ["Mg", "1c", 0.5, 0.5, 0], ["Mg", "2e", 0, 0.5, 0.5], ["Mg", "2f", 0, 0.5, 0], ["Mg", "4j", 0.2499, 0.2499, 0], ["Mg", "4k", 0.2497, 0.2497, 0.5], ["Mg", "8s", 0.2493, 0, 0.2508], ["Mg", "8t", 0.2485, 0.5, 0.2502], ["Ni", "1b", 0, 0, 0.5], ["Fe", "1d", 0.5, 0.5, 0.5], ["O", "2g", 0, 0, 0.2484], ["O", "2h", 0.5, 0.5, 0.2498], ["O", "4i", 0, 0.5, 0.2491], ["O", "4l", 0.2498, 0, 0], ["O", "4m", 0.2504, 0, 0.5], ["O", "4n", 0.2504, 0.5, 0], ["O", "4o", 0.2432, 0.5, 0.5], ["O", "8r", 0.2501, 0.2501, 0.2502]], "relaxed_in": "r²SCAN+U (U = 2.4 eV on Ni and 2.5 eV on Fe)", "starting_structure": "a calculated one from the Materials Project"}, "values": {"refractive_index_at_long_wavelengths": 1.73, "electronic_permittivity": 2.99, "refractive_index_at_589_nm": 1.75, "birefringence_at_long_wavelengths": 0.0, "birefringence_at_589_nm": 0.0, "abbe_number": 55, "onset_of_direct_absorption_at_1_per_μm_eV": 4.33, "onset_above_band_gap_eV": 0.69, "onset_of_direct_absorption_at_10_per_μm_eV": 6.23, "direct_absorption_at_589_nm_per_μm": 0, "efficiency_of_an_ideal_solar_cell_0.5_μm_thick_by_direct_absorption_percent": 0.0}, "ground_state": {"method": "r²SCAN+U", "program": "dft", "energy_above_hull_meV_per_atom": 5, "magnetic_order": "ferrimagnetic", "kind_of_order_is_decided_in_this_method": false}, "notes_on_the_results": {"notes": ["Every transition is moved up by 0.50 eV, which makes the least direct gap 3.93 eV, as in HSE06. The band gap in HSE06 is 3.63 eV, and without phonons nothing is absorbed between the two. The calculated cell is nearly 32 copies of a smaller one, whose bands it folds together, so the least direct gap here may be an indirect gap of that smaller cell.", "The transition across r²SCAN+U's least direct gap, at X in this cell's folded zone, is forbidden or nearly so: its Kane energy 2|p|²/m is under 0.01 eV. No transition at that point up to 3.0 eV higher has a mean Kane energy of 1 eV.", "Direct absorption that is under 1 per μm, but can still matter in a thick piece, begins at the least direct gap of 3.93 eV.", "Some polarisation reaches 1 per μm at 4.32 eV, but from 4.42 to 5.17 eV none does, and only at 5.40 eV do they all. By axis, it is first reached at 4.32 eV across c and 5.39 eV along c. In between, the strongest absorption falls back to 0.01 per μm, at 4.71 eV.", "Up to 11 eV, the mean ε₂, smoothed by 0.1 eV, has a peak of 3.0 at 10.2 eV.", "A weaker band lies below the main absorption, and the onset at 1 per μm may be either's.", "The remaining notes are on the crystal's structure and ground state.", "The lowest calculated mixture of competing phases rests on the fitted energy of Ni, with which that metal's compounds are usually off by 0.1 eV for each of its atoms, and seldom by over 0.3. Alloys and other metal-rich compounds of Ni are left out in r²SCAN+U, and one of them might lower the mixture.", "The magnetic order is undecided, since the lowest states are too close to rank with confidence."]}, "run_times": {"this_property": ["HSE06 single point with band energies (64 atoms, 8 k-points, bands at 2 k-points, spin-polarised): 94 s on 32 vCPUs (Intel Xeon).", "r²SCAN+U single point with independent-particle optics (64 atoms, 150 k-points, 423 bands, k·p interpolation between the k-points, spin-polarised): 2.5 min on 16 vCPUs (AMD EPYC).", "r²SCAN+U single point with independent-particle optics (64 atoms, 150 k-points, 1 k-point for the optics, 98 empty bands, spin-polarised): 2.2 min on 16 vCPUs (AMD EPYC).", "Together these used 2.1 vCPU-hours."]}}